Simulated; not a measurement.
{"formula": "Cu2Ga2Te3S", "space_group": "C2", "property": "point defect", "of": {"defect": "Ga on Cu's site"}, "method": {"name": "HSE06 supercell at one k-point, with the atoms held where r²SCAN+rVV10 left them after a search in PBEsol, and corrected for its size", "program": "VASP 6.6.1, with our DFT code for the band gap and the permittivities, and pydefect 0.10.1 for the correction", "known_error": "This sort of defect wasn't checked systematically, but donors' levels deeper than 0.1 eV were 0.3 eV from measured ones on average, and anion vacancies' 0.5 eV."}, "notes": ["Charges from +2 to 0 were calculated, in a supercell of 48 atoms whose images lie 10.9 Å apart. There, at one mean-value k-point, away from Γ, VASP relaxed twelve defect structures with PBEsol, and then, with r²SCAN+rVV10, the best at each charge that the defect held. A relaxation stops, often at its first step in the second functional, once it is predicted to gain under 4 meV more in the first or 8 meV in the second, and that gain is counted. One that runs out of steps may have up to 50 meV left. The size correction (after Kumagai and Oba) uses a static permittivity of 12.4 to 13.4 by axis.", "Only the nearest neighbours are listed, so longer bonds may be left out.", "The remaining notes are on the crystal's structure and ground state.", "r²SCAN+rVV10 puts Cu's and Ag's filled d levels too high, so such a compound's gap is typically 0.6 to 1.1 eV too narrow, and can close."], "caution": "Some of these results are doubtful; see the notes after them.", "values": {"host_band_gap_eV": 1.48, "stable_charges": [2, 0], "further_charges_may_be_stable": true, "transition_levels": [{"charges": "+2/0", "above_valence_band_eV": 0.79, "below_conduction_band_eV": 0.69}]}, "structure": {"cell": {"a": 12.885, "b": 5.837, "c": 5.816, "beta": 116.17}, "sites": [["Cu", "4c", 0.113, 0, 0.8357], ["Ga", "4c", 0.1194, 0.4545, 0.3866], ["Te", "2a", 0, 0.7312, 0], ["Te", "4c", 0.2495, 0.7221, 0.7656], ["S", "2b", 0, 0.2252, 0.5]], "relaxed_in": "r²SCAN+rVV10", "starting_structure": "a calculated one, made by putting other elements into a structure from the Materials Project or the Crystallography Open Database and relaxing it with the learned potential PET-OMat"}, "ground_state": {"method": "r²SCAN+rVV10", "program": "our DFT code", "energy_above_hull_meV_per_atom": 29, "magnetic_order": "none"}, "notes_on_the_results": {"notes": ["VASP then ran HSE06 on three of the defect's structures and on the perfect cell, with the atoms held. Those are the states that were stable in r²SCAN or might become so, and the hybrid hasn't tested any other charge. The valence-band top is the perfect cell's highest level, moved by r²SCAN's step from its k-point to the true top, and the gap of 1.5 eV is HSE06's by our DFT code. These values leave out spin–orbit coupling, which narrows the ground state's gap by 0.09 eV.", "As the Fermi level rises through the gap, the defect's charge goes from +2 to 0. (+2/0) lies 0.79 eV above the valence-band top and 0.69 eV below the conduction-band bottom. It takes more than one electron at once, but there the charge +1 lies 0.08 eV higher, so near that a negative U isn't shown. No negative state was found to be stable in the gap.", "Counting from the valence-band top, the study from r²SCAN+rVV10's energies, in the same gap, has (+2/0) at 0.84 eV.", "At a charge of +2, it has 1 S at 2.37 Å and 3 Te at 2.60 to 2.63 Å, where Cu had 1 S at 2.27 Å and 3 Te at 2.55 to 2.59 Å. At a charge of 0, it has 1 S at 2.67 Å, 2 Ga at 2.68 to 3.12 Å, 5 Te at 2.71 to 3.49 Å and 1 Cu at 3.03 Å, where Cu had 1 S at 2.27 Å and 3 Te at 2.55 to 2.59 Å (of which 1 Te is now 4.19 Å away), and lies 1.8 Å off the site.", "No run was made at a negative charge, since the search stops where PBEsol shows no level of the defect's own for more electrons, so such a state isn't ruled out."]}, "run_times": {"this_property": ["Our DFT code, r²SCAN single point, 2 runs (8 atoms): 10 s (48 k-points) and 20 s (200 k-points) on 4 vCPUs (AMD EPYC).", "Our DFT code, r²SCAN single point with band energies, 2 runs (8 atoms): 8 s (5×5×5 k-mesh, bands at 4 k-points) and 17 s (135 k-points, bands at 179 k-points) on 16 vCPUs.", "Our DFT code, r²SCAN single point with band energies (8 atoms, 135 k-points, bands at 5 k-points): 18 s on 4 vCPUs (AMD EPYC).", "Our DFT code, HSE06 single point with band energies (8 atoms, 75 k-points, bands at 2 k-points): 91 s on 16 vCPUs (AMD EPYC).", "Our DFT code, r²SCAN DFPT Γ-point phonons, permittivity and Born charges with their ground state (8 atoms, 135 k-points, 320-point k-mesh for the density and further k-points of its own for the field's response): 5.6 min on 4 vCPUs (AMD EPYC 9R45).", "pydefect, finite-size charge corrections, 11 runs: 2 s each on 4 vCPUs, summing to 22 s.", "Its runs, timed or not, include those on the perfect crystal, and the semilocal search for the defect's structures."]}}